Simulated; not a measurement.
{"formula": "Ba2AgBi", "space_group": "Fm-3m", "property": "refractive index and optical absorption", "method": {"name": "r²SCAN with spin–orbit coupling, by independent particles, with the shift that would give HSE06's gap without the coupling, and without excitons, local fields or phonons", "program": "dft", "known_error": "In our tests it missed 15 measured gaps of compounds of Tl, Pb or Bi by 0.4 eV on average, mostly too low, and eight refractive indices were 4% too high."}, "notes": ["Each transition is smeared by 0.1 eV, which limits how well an onset is placed.", "The onsets share the error of HSE06's gap. In our tests on 80 compounds of Cu or Ag, HSE06 missed the measured gap by 0.35 eV on average, and was usually too narrow."], "caution": "Some of these results are doubtful; see the notes after them.", "values": {"refractive_index_at_long_wavelengths": 5.14, "electronic_permittivity": 26.4, "refractive_index_at_589_nm": 3.56, "abbe_number": null, "onset_of_direct_absorption_at_1_per_μm_eV": 0.71, "onset_above_band_gap_eV": 0.48, "onset_of_direct_absorption_at_10_per_μm_eV": 0.73, "direct_absorption_at_589_nm_per_μm": 39, "efficiency_of_an_ideal_solar_cell_0.5_μm_thick_by_direct_absorption_percent": 2.1}, "structure": {"cell": {"a": 8.346}, "sites": [["Ba", "8c", 0.25, 0.25, 0.25], ["Ag", "4a", 0, 0, 0], ["Bi", "4b", 0.5, 0.5, 0.5]], "relaxed_in": "r²SCAN+rVV10", "starting_structure": "a calculated one from the Alexandria database"}, "ground_state": {"method": "r²SCAN+rVV10", "program": "dft", "energy_above_hull_meV_per_atom": 48, "magnetic_order": "none"}, "notes_on_the_results": {"notes": ["Every transition is moved up by 0.06 eV, which without the coupling would make the least direct gap 0.76 eV, as in HSE06. The coupling narrows r²SCAN's least direct gap by 0.05 eV, to 0.65 eV, which the shift makes 0.71 eV. It narrows r²SCAN's band gap by 0.05 eV, and the same change turns the 0.29 eV in HSE06 into 0.24 eV.", "Up to 8 eV, the mean ε₂, smoothed, has peaks of 44 at 0.9 eV, 17 at 2.4 eV, 6.7 at 4.6 eV and 3.7 at 6.9 eV.", "Light of 589 nm lies above the direct gap, so the index there is the real part of a complex one, which we haven't tested and which can change fast with the wavelength. The index doesn't rise from 656 nm to 486, where it is 3.11 and 2.76, so it has no Abbe number.", "Sunlight (AM1.5G) offers 69.0 mA/cm² above the band gap of 0.24 eV, of which a film 500 nm thick on a mirror, with no reflection at its front, absorbs 60.0 by direct transitions. With only the radiative loss of a perfect absorber with that gap, a film's efficiency would be 2.1%.", "Without the coupling, by the same functional and shift, absorption would reach 1 per μm at 0.76 eV, which is 0.47 eV above its band gap of 0.29 eV; at 589 nm the absorption would be 27 per μm and the index 3.15; a film's efficiency would be 3.7%.", "The remaining notes are on the crystal's structure and ground state.", "In r²SCAN+rVV10, a gap as narrow as this crystal's is often half the real one, or less."]}, "run_times": {"this_property": ["r²SCAN single point, 2 runs (4 atoms): 5 s (4×4×4 k-mesh) and 7 s (7×7×7 k-mesh) on 4 vCPUs (AMD EPYC).", "r²SCAN single point with band energies, 3 runs (4 atoms, 6×6×6 k-mesh): from 6 s (bands at 20 k-points) to 9 s (bands at 49 k-points) on 4 vCPUs (AMD EPYC), summing to 21 s.", "HSE06 single point with band energies, 3 runs (4 atoms, 5×5×5 k-mesh): from 13 s (bands at 4 k-points) to 18 s (bands at 5 k-points) on 16 vCPUs (AMD EPYC), summing to 44 s.", "r²SCAN+SOC single point with band energies (4 atoms, 5×5×5 k-mesh, with a search for the band edges over many further k-points): 7 s on 16 vCPUs (AMD EPYC).", "r²SCAN+SOC ground state and band symmetries (4 atoms, 6×6×6 k-mesh): 13 s on 16 vCPUs (AMD EPYC).", "r²SCAN+SOC single point with independent-particle optics (4 atoms, 6×6×6 k-mesh, 30×30×30 k-mesh for the optics, 72 empty bands): 11 min on 16 vCPUs (AMD EPYC).", "r²SCAN single point with independent-particle optics (4 atoms, 6×6×6 k-mesh, 30×30×30 k-mesh for the optics, 36 empty bands): 61 s on 16 vCPUs (AMD EPYC).", "r²SCAN single point with independent-particle optics (4 atoms, 6×6×6 k-mesh, 36 empty bands): 2.1 min on 4 vCPUs (AMD EPYC).", "Together these used 3.6 vCPU-hours."]}}